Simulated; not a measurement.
{"material": "Im-3m Cr(110) on P-3m1 NiTe₂(0001)", "family": "joints between two conductors", "design": {"substrate": "NiTe2", "film": "Cr", "fit": 1}, "method": "One abrupt interface between two stoichiometric slabs in vacuum, at 0 K, with the film strained to the substrate. Indices are on the axes of each space group's standard setting. Each crystal was relaxed beforehand in r²SCAN+rVV10 in VASP. The learned potential PET-MAD ranked its faces and endings, and with D3 chose the arrangement, and but for magnetic metals and some other magnets set the film's thinning and inner displacements and each slab's far face, which DFT holds as they are. r²SCAN+rVV10 in our DFT code (PAW, 480 eV, dipole correction) relaxed up to 6 Å on each side of the interface, and the same atoms of each slab alone, for up to three pairs of endings. The values are those of the pair with the highest work of separation less the cost of its two cuts, which is the potential's less what the bare slabs gain in DFT.", "check_against_measurements": {"summary": "The works were compared with published values for 30 pairs. The 6 pairs of solid elements, whose values rest on estimated surface energies, were 0.27 J/m² off (root mean square), but the 24 of a metal on a carbide, nitride or boride, mostly measured as liquid drops and then raised by 28% (the median by which the solid metals' calculated surface energies exceed their liquids' measured surface tensions), were 1.3 J/m² too high on average, and their differences hardly beat predicting none (1.15 against 1.26 J/m²). The work functions of 41 faces, nearly all of elements, were 0.31 eV off, and 0.11 eV too low on average. Works between other compounds, and the distance, are unchecked. About a fifth of the library was added after this comparison: most of its magnets, ordered alloys and semimetals, every crystal of over 24 atoms, and those with Pr, Nd or a noble gas.", "properties": {"work of separation": {"bar": "missed, with an error in a change of 1.18 J/m², against a bar of 0.45 and 1.44 for predicting no change", "least_change_taken_as_resolved": "1.45 J/m²"}, "contact potential": {"bar": "missed, with an error in a change of 0.41 eV, against a bar of 0.30 and 0.82 for predicting no change", "least_change_taken_as_resolved": "0.45 eV"}}}, "warnings": ["r²SCAN makes chromium's moments several times too large, and its real order is a spin-density wave, so these values needn't be real chromium's.", "Chromium's calculated lattice constant is 2.3% over the measured one, so the strains aren't real chromium's.", "Nothing tests how far the two crystals would react in time, or whether this interface could be grown. Other faces, endings or oxygen contents can give very different values."], "substrate": {"formula": "NiTe2", "space_group": "P-3m1", "lattice_lengths_A": [3.849, 3.849, 5.288], "face": "(0001)", "cells_in_the_ending": 1, "outer_planes_before_relaxing": "Te, Ni at 1.3 Å, Te at 2.6 Å", "on_the_relaxed_bare_face": "each element's outermost atom lies at a depth of 0.0 Å for Te and 1.3 Å for Ni", "bare_work_function_eV": 4.71}, "film": {"formula": "Cr", "space_group": "Im-3m", "lattice_lengths_A": [2.951, 2.951, 2.951], "face": "(110)", "cells_in_the_ending": 1, "outer_planes_before_relaxing": "Cr₂, Cr₂ at 2.1 Å", "space_group_note": "The group is that without the spins. The cell was relaxed in a magnetic order of lower symmetry.", "note": "The lattice lengths are the unstrained crystal's, and the bare levels the strained film's.", "bare_work_function_eV": 4.64}, "fit": "8 cells of Cr(110) on 8 of NiTe₂(0001), with [1-11] along [5-4-10], in 102.6 Å² and 168 atoms; the film is strained by +4.9% and −0.7% in the plane and −2.3% along its normal", "values": {"work_of_separation_J_per_m2": 2.25, "shortest_distance_across_A": 2.61, "contact_potential_eV": -0.07}, "standard_errors": {}, "definitions": {"work_of_separation_J_per_m2": "The energy to part the interface into two relaxed slabs, with the film still strained.", "shortest_distance_across_A": "The shortest distance between an atom of the substrate and one of the film.", "contact_potential_eV": "The film's work function less the substrate's, on the bare faces that join."}, "search": ["the learned potential PET-MAD, with D3's dispersion, relaxed 32 placings, and has a work of separation of 2.74 J/m² for this one", "NiTe₂ ends, before relaxing and in one cell of its face, in Te, Ni at 1.3 Å, Te at 2.6 Å", "Cr ends, before relaxing and in one cell of its face, in Cr₂, Cr₂ at 2.1 Å", "the potential has no spin, and was given V in place of Cr", "in the search, magnetic Cr kept its bulk's structure throughout"], "other_endings": [], "bonding": "shortest distance across 2.61 Å (Cr–Te, the film's atom first); contacts within 1.17 times their covalent radii and 0.7 Å of both atoms' shortest: Cr–Te 23.4 per nm² at 2.61–3.16 Å", "magnetism": ["bulk Cr is antiferromagnetic, with 2.7 µB on Cr, which came lowest from 3 collinear starts in VASP's r²SCAN before it was relaxed, by 293 meV for each magnetic atom; longer and non-collinear orders weren't tried, and the real crystal's may differ", "in our DFT code's spheres, which differ from VASP's, its magnetic atoms nearest the interface have 2.8 to 3.1 µB on Cr, against 3.1 µB on Cr at the bare face; inside the slab they have 2.6 µB on Cr", "Cr's cells are counted as magnetic ones, and its slab's moments needn't cancel", "with spins started as in the bulk, the joined cell has 0.0 µB, and its parts 0.0"], "moments_of_the_structures_atoms_bohr_magnetons": [0.0, -0.0, 0.0, -0.01, -0.01, -0.0, 0.03, 0.51, -0.02, -0.0, -0.01, -0.0, 0.0, 0.04, 0.01, -0.01, -0.33, -0.01, 0.0, 0.01, 0.0, -0.0, -0.04, -0.01, 0.01, 0.33, 0.01, -0.0, 0.01, 0.0, 0.0, -0.0, 0.0, 0.0, 0.11, -0.01, 0.0, -0.0, 0.0, -0.0, -0.03, 0.0, -0.0, -0.33, -0.02, 0.0, -0.01, -0.0, -0.0, 0.0, -0.0, -0.0, -0.11, 0.01, -0.0, 0.0, -0.0, 0.0, 0.03, -0.0, 0.0, 0.33, 0.02, -0.0, 0.0, -0.0, 0.01, 0.01, 0.0, -0.03, -0.51, 0.02, 3.09, -3.09, 2.58, -2.58, 2.57, -2.57, 2.59, -2.59, 2.54, -2.55, 3.04, -3.06, 3.09, -3.09, 2.58, -2.58, 2.57, -2.56, 2.59, -2.6, 2.55, -2.59, 2.92, -2.82, 3.09, -3.09, 2.58, -2.58, 2.57, -2.56, 2.6, -2.59, 2.62, -2.47, 2.82, -2.96, 3.09, -3.09, 2.58, -2.57, 2.56, -2.57, 2.58, -2.59, 2.47, -2.49, 2.8, -2.77, 3.09, -3.09, 2.58, -2.58, 2.57, -2.56, 2.59, -2.59, 2.49, -2.68, 2.96, -2.87, 3.09, -3.09, 2.57, -2.58, 2.56, -2.57, 2.59, -2.59, 2.68, -2.55, 2.77, -3.04, 3.09, -3.09, 2.58, -2.58, 2.57, -2.57, 2.59, -2.59, 2.55, -2.54, 2.87, -2.92, 3.09, -3.09, 2.58, -2.58, 2.56, -2.57, 2.59, -2.58, 2.59, -2.62, 3.06, -2.8], "structure": {"cell_A": [[-1.925, 10.0, 0.0], [-9.623, -3.333, 0.0], [0.0, 0.0, 40.32]], "symbols": "Te Ni Te Te Ni Te Te Ni Te Te Ni Te Te Ni Te Te Ni Te Te Ni Te Te Ni Te Te Ni Te Te Ni Te Te Ni Te Te Ni Te Te Ni Te Te Ni Te Te Ni Te Te Ni Te Te Ni Te Te Ni Te Te Ni Te Te Ni Te Te Ni Te Te Ni Te Te Ni Te Te Ni Te Cr Cr Cr Cr Cr Cr Cr Cr Cr Cr Cr Cr Cr Cr Cr Cr Cr Cr Cr Cr Cr Cr Cr Cr Cr Cr Cr Cr Cr Cr Cr Cr Cr Cr Cr Cr Cr Cr Cr Cr Cr Cr Cr Cr Cr Cr Cr Cr Cr Cr Cr Cr Cr Cr Cr Cr Cr Cr Cr Cr Cr Cr Cr Cr Cr Cr Cr Cr Cr Cr Cr Cr Cr Cr Cr Cr Cr Cr Cr Cr Cr Cr Cr Cr Cr Cr Cr Cr Cr Cr Cr Cr Cr Cr Cr Cr", "substrate_atoms": 72, "positions_from_the_learned_potential_A": [[-5.77, 1.11, 7.22], [-7.7, -0.01, 8.55], [-7.7, 2.22, 9.83], [-5.77, 1.11, 12.56], [-7.7, -0.0, 13.86], [-7.7, 2.22, 15.17], [-5.78, 1.17, 17.79], [-7.7, 0.04, 19.06], [-7.98, 2.03, 20.74], [-7.7, 4.44, 7.22], [-9.62, 3.33, 8.55], [-9.62, 5.55, 9.83], [-7.7, 4.44, 12.56], [-9.62, 3.33, 13.86], [-9.62, 5.56, 15.17], [-7.7, 4.35, 17.8], [-9.65, 3.35, 19.11], [-9.57, 5.55, 20.48], [-1.92, 1.11, 7.22], [-3.85, -0.01, 8.55], [-3.85, 2.22, 9.83], [-1.92, 1.11, 12.56], [-3.85, -0.0, 13.86], [-3.85, 2.22, 15.17], [-1.92, 1.01, 17.8], [-3.87, 0.01, 19.11], [-3.79, 2.21, 20.48], [-3.85, 4.44, 7.22], [-5.77, 3.33, 8.55], [-5.77, 5.55, 9.83], [-3.85, 4.44, 12.56], [-5.77, 3.33, 13.86], [-5.77, 5.56, 15.17], [-3.79, 4.5, 17.86], [-5.73, 3.34, 19.02], [-5.95, 5.41, 20.59], [-5.77, 7.77, 7.22], [-7.7, 6.66, 8.55], [-5.77, -1.12, 9.83], [-5.77, 7.78, 12.56], [-7.7, 6.67, 13.86], [-5.77, -1.11, 15.17], [-5.82, 7.77, 17.84], [-7.7, 6.63, 19.09], [-5.8, -0.86, 20.6], [-7.7, -2.23, 7.22], [-1.92, 9.99, 8.55], [-9.62, -1.12, 9.83], [-7.7, -2.22, 12.56], [0.0, 0.0, 13.86], [-9.62, -1.11, 15.17], [-7.63, -2.17, 17.86], [-11.5, 6.68, 19.02], [-9.81, -1.26, 20.58], [-9.62, 1.11, 7.22], [-1.92, 3.33, 8.55], [-1.93, 5.55, 9.83], [-9.62, 1.11, 12.56], [-1.92, 3.33, 13.86], [-1.92, 5.56, 15.17], [-9.67, 1.11, 17.85], [-1.93, 3.29, 19.09], [-1.95, 5.81, 20.61], [-1.92, 7.77, 7.22], [-3.85, 6.66, 8.55], [-3.85, 8.88, 9.83], [-1.92, 7.78, 12.56], [-3.85, 6.67, 13.86], [-3.85, 8.89, 15.17], [-1.93, 7.84, 17.8], [-3.85, 6.71, 19.06], [-4.14, 8.69, 20.74], [-4.31, 8.72, 33.1], [-5.03, -0.86, 33.1], [-3.95, 0.18, 31.06], [-5.39, 7.68, 31.06], [-4.31, 8.72, 29.02], [-5.03, -0.86, 29.02], [-3.95, 0.18, 26.98], [-5.39, 7.68, 26.98], [-4.31, 8.72, 24.95], [-5.03, -0.86, 24.95], [-3.95, 0.18, 22.91], [-5.39, 7.68, 22.91], [-1.18, 5.81, 33.1], [-3.83, 6.22, 33.1], [-2.75, 7.26, 31.06], [-2.27, 4.76, 31.06], [-1.18, 5.81, 29.02], [-3.83, 6.22, 29.02], [-2.75, 7.26, 26.98], [-2.27, 4.76, 26.98], [-1.18, 5.81, 24.95], [-3.83, 6.22, 24.95], [-2.75, 7.26, 22.91], [-2.27, 4.76, 22.91], [-6.48, 6.64, 33.1], [-9.12, 7.06, 33.1], [-6.12, -1.9, 31.06], [-7.56, 5.6, 31.06], [-6.48, 6.64, 29.02], [-9.12, 7.06, 29.02], [-6.12, -1.9, 26.98], [-7.56, 5.6, 26.98], [-6.48, 6.64, 24.95], [-9.12, 7.06, 24.95], [-6.12, -1.9, 22.91], [-7.56, 5.6, 22.91], [-3.35, 3.72, 33.1], [-5.99, 4.14, 33.1], [-4.91, 5.18, 31.06], [-4.43, 2.68, 31.06], [-3.35, 3.72, 29.02], [-5.99, 4.14, 29.02], [-4.91, 5.18, 26.98], [-4.43, 2.68, 26.98], [-3.35, 3.72, 24.95], [-5.99, 4.14, 24.95], [-4.91, 5.18, 22.91], [-4.43, 2.68, 22.91], [-0.22, 0.81, 33.1], [-2.87, 1.22, 33.1], [-1.78, 2.26, 31.06], [-1.3, -0.24, 31.06], [-0.22, 0.81, 29.02], [-2.87, 1.22, 29.02], [-1.78, 2.26, 26.98], [-1.3, -0.24, 26.98], [-0.22, 0.81, 24.95], [-2.87, 1.22, 24.95], [-1.78, 2.26, 22.91], [-1.3, -0.24, 22.91], [-8.64, 4.56, 33.1], [-1.66, 8.31, 33.1], [-10.2, 6.01, 31.06], [-9.72, 3.51, 31.06], [-8.64, 4.56, 29.02], [-1.66, 8.31, 29.02], [-10.2, 6.01, 26.98], [-9.72, 3.51, 26.98], [-8.64, 4.56, 24.95], [-1.66, 8.31, 24.95], [-10.2, 6.01, 22.91], [-9.72, 3.51, 22.91], [-5.51, 1.64, 33.1], [-8.16, 2.06, 33.1], [-7.08, 3.1, 31.06], [-6.6, 0.6, 31.06], [-5.51, 1.64, 29.02], [-8.16, 2.06, 29.02], [-7.08, 3.1, 26.98], [-6.6, 0.6, 26.98], [-5.51, 1.64, 24.95], [-8.16, 2.06, 24.95], [-7.08, 3.1, 22.91], [-6.6, 0.6, 22.91], [-7.68, -0.44, 33.1], [-0.7, 3.31, 33.1], [-9.24, 1.01, 31.06], [-8.76, -1.49, 31.06], [-7.68, -0.44, 29.02], [-0.7, 3.31, 29.02], [-9.24, 1.01, 26.98], [-8.76, -1.49, 26.98], [-7.68, -0.44, 24.95], [-0.7, 3.31, 24.95], [-9.24, 1.01, 22.91], [-8.76, -1.49, 22.91]], "relaxed_positions_A": [[-5.77, 1.11, 7.22], [-7.7, -0.01, 8.55], [-7.7, 2.22, 9.83], [-5.77, 1.11, 12.56], [-7.7, 0.0, 13.86], [-7.7, 2.22, 15.17], [-5.82, 1.14, 17.77], [-7.75, 0.0, 19.09], [-7.82, 2.15, 20.64], [-7.7, 4.44, 7.22], [-9.62, 3.33, 8.55], [-9.62, 5.55, 9.83], [-7.7, 4.44, 12.56], [-9.62, 3.33, 13.86], [-9.62, 5.56, 15.17], [-7.73, 4.37, 17.79], [-9.67, 3.34, 19.12], [-9.63, 5.56, 20.46], [-1.92, 1.11, 7.22], [-3.85, -0.01, 8.55], [-3.85, 2.22, 9.83], [-1.92, 1.11, 12.56], [-3.85, 0.0, 13.86], [-3.85, 2.22, 15.17], [-1.95, 1.03, 17.79], [-3.9, 0.01, 19.12], [-3.86, 2.22, 20.46], [-3.85, 4.44, 7.22], [-5.77, 3.33, 8.55], [-5.77, 5.55, 9.83], [-3.85, 4.44, 12.56], [-5.77, 3.33, 13.86], [-5.77, 5.56, 15.17], [-3.84, 4.44, 17.83], [-5.81, 3.3, 19.08], [-5.84, 5.47, 20.5], [-5.77, 7.77, 7.22], [-7.7, 6.66, 8.55], [-5.77, -1.12, 9.83], [-5.77, 7.78, 12.56], [-7.7, 6.67, 13.86], [-5.77, -1.11, 15.17], [-5.84, 7.78, 17.82], [-7.72, 6.66, 19.12], [-5.84, -1.01, 20.51], [-7.7, -2.23, 7.22], [-1.92, 9.99, 8.55], [-9.62, -1.12, 9.83], [-7.7, -2.22, 12.56], [0.0, 0.0, 13.86], [-9.62, -1.11, 15.17], [-7.69, -2.22, 17.83], [-11.58, 6.63, 19.08], [-9.69, -1.2, 20.5], [-9.62, 1.11, 7.22], [-1.92, 3.33, 8.55], [-1.93, 5.55, 9.83], [-9.62, 1.11, 12.56], [-1.92, 3.33, 13.86], [-1.92, 5.56, 15.17], [-9.68, 1.11, 17.82], [-1.95, 3.32, 19.12], [-1.99, 5.66, 20.51], [-1.92, 7.77, 7.22], [-3.85, 6.66, 8.55], [-3.85, 8.88, 9.83], [-1.92, 7.78, 12.56], [-3.85, 6.67, 13.86], [-3.85, 8.89, 15.17], [-1.97, 7.8, 17.77], [-3.9, 6.67, 19.09], [-3.98, 8.82, 20.64], [-4.3, 8.72, 33.17], [-5.03, -0.86, 33.17], [-3.94, 0.18, 31.13], [-5.39, 7.68, 31.13], [-4.3, 8.72, 29.1], [-5.03, -0.86, 29.1], [-3.94, 0.18, 27.02], [-5.39, 7.68, 27.02], [-4.3, 8.72, 24.94], [-5.02, -0.85, 24.93], [-3.94, 0.19, 22.74], [-5.38, 7.68, 22.87], [-1.18, 5.81, 33.17], [-3.82, 6.22, 33.17], [-2.74, 7.27, 31.13], [-2.26, 4.77, 31.13], [-1.18, 5.81, 29.1], [-3.82, 6.22, 29.1], [-2.74, 7.27, 27.02], [-2.26, 4.77, 27.03], [-1.17, 5.81, 24.93], [-3.82, 6.23, 24.96], [-2.75, 7.28, 22.82], [-2.25, 4.76, 22.96], [-6.47, 6.64, 33.17], [-9.12, 7.06, 33.17], [-6.11, -1.9, 31.13], [-7.55, 5.6, 31.13], [-6.47, 6.64, 29.1], [-9.12, 7.06, 29.1], [-6.11, -1.9, 27.03], [-7.55, 5.6, 27.02], [-6.48, 6.64, 24.96], [-9.11, 7.05, 24.97], [-6.1, -1.9, 22.96], [-7.56, 5.62, 22.8], [-3.34, 3.72, 33.17], [-5.99, 4.14, 33.17], [-4.91, 5.18, 31.13], [-4.42, 2.68, 31.13], [-3.34, 3.72, 29.1], [-5.99, 4.14, 29.1], [-4.9, 5.18, 27.03], [-4.42, 2.68, 27.02], [-3.34, 3.72, 24.97], [-5.99, 4.15, 24.97], [-4.88, 5.16, 22.95], [-4.45, 2.71, 22.96], [-0.21, 0.81, 33.17], [-2.86, 1.22, 33.17], [-1.78, 2.27, 31.13], [-1.3, -0.23, 31.13], [-0.21, 0.81, 29.1], [-2.86, 1.22, 29.1], [-1.78, 2.26, 27.02], [-1.3, -0.24, 27.02], [-0.21, 0.82, 24.97], [-2.86, 1.22, 24.94], [-1.79, 2.28, 22.8], [-1.26, -0.22, 22.95], [-8.63, 4.56, 33.17], [-1.66, 8.31, 33.17], [-10.2, 6.02, 31.13], [-9.72, 3.52, 31.13], [-8.63, 4.56, 29.1], [-1.66, 8.31, 29.1], [-10.2, 6.01, 27.02], [-9.72, 3.51, 27.02], [-8.63, 4.56, 24.94], [-1.65, 8.3, 24.94], [-10.22, 6.04, 22.96], [-9.71, 3.52, 22.74], [-5.51, 1.64, 33.17], [-8.15, 2.06, 33.17], [-7.07, 3.1, 31.13], [-6.59, 0.6, 31.13], [-5.51, 1.64, 29.1], [-8.15, 2.06, 29.1], [-7.07, 3.1, 27.02], [-6.59, 0.6, 27.02], [-5.5, 1.63, 24.94], [-8.15, 2.06, 24.94], [-7.04, 3.12, 22.95], [-6.6, 0.61, 22.82], [-7.67, -0.44, 33.17], [-0.7, 3.31, 33.17], [-9.24, 1.02, 31.13], [-8.75, -1.48, 31.13], [-7.67, -0.44, 29.1], [-0.7, 3.31, 29.1], [-9.24, 1.02, 27.02], [-8.75, -1.48, 27.03], [-7.67, -0.44, 24.96], [-0.7, 3.31, 24.96], [-9.23, 1.01, 22.87], [-8.73, -1.51, 22.95]], "largest_force_eV_per_A": 0.066}, "run_times": ["structure search with the learned potential PET-MAD and D3 (168 atoms): 191 s on 16 vCPUs (AMD EPYC).", "r²SCAN+rVV10 relaxation of a slab in our DFT code, 3 runs (72 to 168 atoms): 132 to 2,748 s each on 16 vCPUs (Intel Xeon).", "r²SCAN+rVV10 single point of a slab in our DFT code (168 atoms): 967 s on 60 vCPUs (Intel Xeon).", "r²SCAN+rVV10 single point of a slab in our DFT code, 2 runs (72 to 96 atoms): 39 to 122 s each on 16 vCPUs (Intel Xeon).", "r²SCAN+rVV10 single point of a slab in our DFT code, with no result as it stopped with an error, 2 runs: 500 to 695 s each on 16 vCPUs (Intel Xeon)."]}